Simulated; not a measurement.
{"formula": "KCu4(PO4)3", "space_group": "P-1", "property": "electric field gradients and quadrupole couplings", "method": {"name": "r²SCAN+U (U = 3 eV on Cu)", "program": "dft", "known_error": "In our tests on 74 crystals, none a known magnet or with a U, 83 quadrupole couplings lay typically 10% from the measured ones, but small ones can be far off, and in four salts with nearly degenerate d orbitals Fe's Mössbauer splittings were mostly 1.6 to 3 times too large."}, "notes": ["The gradients are for atoms at rest. Vzz is the tensor's principal value of largest size. A coupling is the size of eQVzz/h, for the isotope's tabulated quadrupole moment Q (Stone, IAEA, INDC(NDS)-0833, 2021). A site's number counts its element's sites in the structure's order.", "The gradients are those of the magnetic state, whose order, uneven filling of the orbitals or slight distortion can give a site a gradient or an asymmetry that the structure's symmetry forbids. Where it makes a site's atoms differ, the largest is given. An NQR line leaves out the hyperfine field of that order, which would split it.", "The remaining notes are on the crystal's structure and ground state.", "In our tests on ten oxides and oxychlorides of divalent Cu, the gap in r²SCAN with a U missed measured ones by 0.4 eV on average, and was from 1.0 too narrow to 0.4 too wide.", "r²SCAN+U can choose the wrong magnetic order, or give one to a crystal that really has none."], "caution": "Some of these results are doubtful; see the notes after them.", "values": {"sites": {"K": {"Vzz_1e21_V_per_m2": -1.73, "asymmetry": 0.75, "isotope": "39K", "quadrupole_coupling_size_MHz": 2.52, "highest_NQR_line_MHz": 1.37}, "Cu1": {"Vzz_1e21_V_per_m2": 22.0, "asymmetry": 0.25, "Vzz_axis": "towards a neighbouring O", "isotope": "63Cu", "quadrupole_coupling_size_MHz": 117, "highest_NQR_line_MHz": 59.1}, "Cu2": {"Vzz_1e21_V_per_m2": -16.6, "asymmetry": 0.08, "Vzz_axis": "at 82° to its shortest bond (to O)", "isotope": "63Cu", "quadrupole_coupling_size_MHz": 88.2, "highest_NQR_line_MHz": 44.1}, "Cu3": {"Vzz_1e21_V_per_m2": -19.0, "asymmetry": 0.8, "Vzz_axis": "at 73° to its shortest bond (to O)", "isotope": "63Cu", "quadrupole_coupling_size_MHz": 101, "highest_NQR_line_MHz": 55.6}, "Cu4": {"Vzz_1e21_V_per_m2": 20.1, "asymmetry": 0.42, "Vzz_axis": "towards a neighbouring O", "isotope": "63Cu", "quadrupole_coupling_size_MHz": 107, "highest_NQR_line_MHz": 55.1}, "P1": {"Vzz_1e21_V_per_m2": -1.88, "asymmetry": 0.51}, "P2": {"Vzz_1e21_V_per_m2": -1.89, "asymmetry": 0.97}, "P3": {"Vzz_1e21_V_per_m2": -1.87, "asymmetry": 0.58}, "O1": {"Vzz_1e21_V_per_m2": 8.69, "asymmetry": 0.38, "isotope": "17O", "quadrupole_coupling_size_MHz": 5.38, "highest_NQR_line_MHz": 1.57}, "O2": {"Vzz_1e21_V_per_m2": 10.7, "asymmetry": 0.48, "isotope": "17O", "quadrupole_coupling_size_MHz": 6.62, "highest_NQR_line_MHz": 1.91}, "O3": {"Vzz_1e21_V_per_m2": 8.58, "asymmetry": 0.82, "isotope": "17O", "quadrupole_coupling_size_MHz": 5.31, "highest_NQR_line_MHz": 1.45}, "O4": {"Vzz_1e21_V_per_m2": 9.9, "asymmetry": 0.76, "isotope": "17O", "quadrupole_coupling_size_MHz": 6.13, "highest_NQR_line_MHz": 1.69}, "O5": {"Vzz_1e21_V_per_m2": -9.67, "asymmetry": 0.95, "isotope": "17O", "quadrupole_coupling_size_MHz": 5.99, "highest_NQR_line_MHz": 1.6}, "O6": {"Vzz_1e21_V_per_m2": 8.98, "asymmetry": 0.78, "isotope": "17O", "quadrupole_coupling_size_MHz": 5.56, "highest_NQR_line_MHz": 1.53}, "O7": {"Vzz_1e21_V_per_m2": -10.0, "asymmetry": 0.84, "isotope": "17O", "quadrupole_coupling_size_MHz": 6.19, "highest_NQR_line_MHz": 1.68}, "O8": {"Vzz_1e21_V_per_m2": -8.74, "asymmetry": 0.94, "isotope": "17O", "quadrupole_coupling_size_MHz": 5.41, "highest_NQR_line_MHz": 1.45}, "O9": {"Vzz_1e21_V_per_m2": 10.1, "asymmetry": 0.43, "isotope": "17O", "quadrupole_coupling_size_MHz": 6.24, "highest_NQR_line_MHz": 1.81}, "O10": {"Vzz_1e21_V_per_m2": 9.6, "asymmetry": 0.75, "isotope": "17O", "quadrupole_coupling_size_MHz": 5.95, "highest_NQR_line_MHz": 1.64}, "O11": {"Vzz_1e21_V_per_m2": 10.9, "asymmetry": 0.08, "isotope": "17O", "quadrupole_coupling_size_MHz": 6.77, "highest_NQR_line_MHz": 2.03}, "O12": {"Vzz_1e21_V_per_m2": 9.12, "asymmetry": 0.7, "isotope": "17O", "quadrupole_coupling_size_MHz": 5.64, "highest_NQR_line_MHz": 1.57}}}, "structure": {"cell": {"a": 7.438, "b": 7.838, "c": 9.47, "alpha": 108.15, "beta": 112.87, "gamma": 92.72}, "sites": [["K", "2i", 0.1944, 0.3665, 0.1741], ["Cu", "2i", 0.1959, 0.8824, 0.2118], ["Cu", "2i", 0.2321, 0.9659, 0.5753], ["Cu", "2i", 0.2309, 0.6006, 0.596], ["Cu", "2i", 0.4744, 0.7077, 0.0522], ["P", "2i", 0.1159, 0.3539, 0.7507], ["P", "2i", 0.2015, 0.9505, 0.888], ["P", "2i", 0.4768, 0.2485, 0.5541], ["O", "2i", 0.0097, 0.6511, 0.1559], ["O", "2i", 0.0162, 0.0383, 0.1564], ["O", "2i", 0.0473, 0.4823, 0.6515], ["O", "2i", 0.0935, 0.1607, 0.6321], ["O", "2i", 0.2291, 0.8519, 0.7289], ["O", "2i", 0.25, 0.8255, 0.9929], ["O", "2i", 0.3186, 0.0711, 0.4472], ["O", "2i", 0.3363, 0.4388, 0.8737], ["O", "2i", 0.3402, 0.1366, 0.9821], ["O", "2i", 0.3661, 0.7545, 0.5174], ["O", "2i", 0.3879, 0.417, 0.5573], ["O", "2i", 0.4177, 0.7554, 0.2694]], "relaxed_in": "r²SCAN+U (U = 3 eV on Cu)", "starting_structure": "a measured one from the Crystallography Open Database"}, "ground_state": {"method": "r²SCAN+U", "program": "dft", "energy_above_hull_meV_per_atom": 0, "magnetic_order": "ferrimagnetic"}, "notes_on_the_results": {"notes": ["By Löwdin's projections, Cu1's d orbitals hold 9.22 electrons, and dxy + dx²−y² − (dxz + dyz)/2 − dz² is +0.72, with z along the axis of Vzz; Cu3's d orbitals hold 9.21 electrons, and dxy + dx²−y² − (dxz + dyz)/2 − dz² is −0.69, with z along the axis of Vzz; Cu4's d orbitals hold 9.23 electrons, and dxy + dx²−y² − (dxz + dyz)/2 − dz² is +0.69, with z along the axis of Vzz. These counts move charge from anions to cations, so they compare only between sites with like neighbours, and to about 0.03 electron. A positive imbalance makes Vzz more positive, but uneven p orbitals, which aren't counted, often outweigh it.", "Where the asymmetry is near 1, Vzz's sign and axis say little.", "The remaining notes are on the crystal's structure and ground state.", "Its opposed Cu moments are equal, as in an antiferromagnet, and it counts as ferrimagnetic only because no symmetry relates their sites.", "The electrons with a U may settle in several states, and this is the lowest that a search found in this cell."]}, "run_times": {"this_property": ["r²SCAN+U single point with electric field gradients (40 atoms, 96 k-points, spin-polarised): 2.0 min on 16 vCPUs (AMD EPYC).", "r²SCAN+U single point (40 atoms, 96 k-points, spin-polarised): 2.8 min on 16 vCPUs (AMD EPYC).", "Together these used 77 vCPU-minutes."]}}